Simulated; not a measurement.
{"formula": "La3SbP", "space_group": "Pnma", "property": "Bader charges", "method": {"name": "r²SCAN+rVV10, with Bader's analysis of the density", "program": "our DFT code", "known_error": "In our tests on over 100 crystals, our DFT code's and VASP's mean charges of an element differed by 0.01 e in the median, and by about 0.3 e at most, in perchlorates, where our DFT code's match a calculation with all the electrons."}, "notes": ["Sites are numbered by element in the order of the structure's list, and are given only where an element's atoms differ by 0.05 e or more.", "A Bader charge is not an oxidation state: in a salt it's usually smaller, and in an alloy it also counts how the atoms share the space.", "Our own script averages the atoms' charges, and gives any maximum of the density on a bond between two like atoms of a non-metal or metalloid to those atoms.", "Electrons between the atoms, as in an electride, count as an atom's unless the density has a maximum there.", "The values leave out spin–orbit coupling.", "The remaining notes are on the crystal's structure and ground state.", "r²SCAN+rVV10 can give a metal moments that are too large, or that the real one lacks, and can choose the wrong order."], "caution": "The crystal's structure or ground state is in some doubt; see the notes after the results.", "values": {"mean_charges_e": {"La": 1.23, "Sb": -1.8, "P": -1.9}, "charges_of_unlike_sites_e": {"La1": 1.23, "La2": 1.19, "La3": 1.28}, "mean_basin_volumes_Å3": {"La": 26.6, "Sb": 42.9, "P": 30.5}}, "structure": {"cell": {"a": 8.823, "b": 4.417, "c": 15.713}, "sites": [["La", "4c", 0.0252, 0.25, 0.109], ["La", "4c", 0.1513, 0.25, 0.5167], ["La", "4c", 0.3088, 0.25, 0.7821], ["Sb", "4c", 0.4137, 0.25, 0.1771], ["P", "4c", 0.1759, 0.25, 0.9451]], "relaxed_in": "r²SCAN+rVV10", "starting_structure": "a calculated one from the Alexandria database"}, "ground_state": {"method": "r²SCAN+rVV10", "program": "our DFT code", "energy_above_hull_meV_per_atom": 32, "magnetic_order": "ferromagnetic", "kind_of_order_is_decided_in_this_method": false}, "notes_on_the_results": {"notes": ["The remaining notes are on the crystal's structure and ground state.", "The magnetic order is undecided, since a rougher run with opposed spins, which are slight within the atomic spheres, ended near or below parallel spins and wasn't followed up."]}, "run_times": {"this_property": ["Our DFT code, r²SCAN+rVV10 single point with Bader charges (20 atoms, 144 k-points, spin-polarised): 2.5 min on 16 vCPUs (AMD EPYC)."]}}